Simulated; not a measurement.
{"formula": "CsRb2AgF5", "space_group": "Immm", "property": "magnetic ground state among collinear orders", "method": {"name": "r²SCAN", "program": "dft", "known_error": "On oxides and halides that come out as metals without a U in our tests, it told rightly whether a magnet has a net moment or is an antiferromagnet in 25 of 44, and gave moments to 32 of 38 that have no magnetic order. Its competing phases and elements may have used any of our builds. Put on one zero, their energies agreed within 0.13 meV per atom in nine of ten, but about one magnetic run in fifty ended in another state."}, "notes": ["The moments are spins alone, and a site's is that within a sphere whose radius is about 0.4 of its atom's shortest bond.", "A label such as F1 counts that element's sites, in the structure's order.", "Without a U, r²SCAN can turn an insulating oxide or halide with moments into a metal.", "r²SCAN can give a metal moments that are too large, or that the real one lacks, and can choose the wrong order."], "caution": "Some of these results are doubtful; see the notes after them.", "structure": {"cell": {"a": 4.377, "b": 6.462, "c": 13.082}, "sites": [["Cs", "2a", 0, 0, 0], ["Rb", "4j", 0.5, 0, 0.2892], ["Ag", "2c", 0.5, 0.5, 0], ["F", "2d", 0.5, 0, 0.5], ["F", "8l", 0, 0.2348, 0.3752]], "relaxed_in": "r²SCAN", "starting_structure": "a calculated one from the Alexandria database"}, "values": {"magnetic_order": "ferromagnetic", "kind_of_order_is_decided_in_this_method": false, "net_moment_μB_per_formula_unit": 1.0, "magnetisation_T": 0.063, "site_moments_μB": {"Ag": 0.56, "F1": 0.12, "F2": 0.08}, "spin_polarisation_at_fermi_level_percent": -100, "whole_band_gap_of_the_insulating_spin_eV": 4.14, "list_of_orders": [{"order": "spins opposed in half of the Ag–Ag pairs at 4.26 Å, all at 6.53 Å and half at 7.67 Å", "energy_meV_per_magnetic_atom": -0.8}, {"order": "parallel spins (0.3 μB on Ag)", "energy_meV_per_magnetic_atom": 0}, {"order": "spins opposed in none of the Ag–Ag pairs at 4.26 Å, none at 6.53 Å and all at 7.67 Å (0.3 μB on Ag)", "energy_meV_per_magnetic_atom": 0.1}, {"order": "spins opposed in none of the Ag–Ag pairs at 4.26 Å, all at 6.53 Å and half at 7.67 Å (0.2 μB on Ag)", "energy_meV_per_magnetic_atom": 9.1}, {"order": "spins opposed in all of the Ag–Ag pairs at 4.26 Å, none at 6.53 Å and half at 7.67 Å (0.3 μB on Ag)", "energy_meV_per_magnetic_atom": 10.2}]}, "ground_state": {"method": "r²SCAN", "program": "dft", "energy_above_hull_meV_per_atom": 31}, "notes_on_the_results": {"notes": ["By their coarse meshes of k-points, the list's energies can be several meV off.", "The polarisation is averaged over about 0.1 eV, and is negative since it favours the minority spin.", "The magnetic order is undecided, since the lowest states are too close to rank with confidence. One of them has opposed spins and no net moment, and the values are for another. The pairs that F bridges at over 140° are Ag–F–Ag at 4.38 Å (180°).", "This is the lowest state found from seven collinear starts. The list's distances and energies, per Ag, are from rougher runs with fewer k-points, on the structure to which parallel spins first relaxed. With the two compared states relaxed and with the full k-points, the best other state (spins opposed in none of the pairs at 4.26 Å, none at 6.53 Å and all at 7.67 Å) lies 0.1 meV per Ag higher. The list leaves out further states, from +11.6 up.", "It is a half-metal, with its gap in the majority spin."]}}